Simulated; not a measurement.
{"formula": "Ta4RhPt3", "space_group": "C2/m", "property": "optical response and colour of a metal", "method": {"name": "r²SCAN", "program": "dft", "known_error": "In our tests on 21 metals, its reflectance near 633 nm missed the measured one by 4 percentage points in the median, but by 19 to 28 in copper, TiN and AuAl₂, and in an earlier test by 38 in VN."}, "notes": ["The spectrum is that of independent particles, without local fields or spin–orbit coupling. The free electrons' damping isn't calculated, but taken as 0.1 eV. The transitions between bands are smeared by 0.1 eV, and their lifetimes, which would smooth peaks and dips, are left out.", "A reflectance is a flat surface's at normal incidence, and the colour is that of its mirror reflection in daylight. They and ε are means over polarisations. The film is free-standing and has that mean ε, and the sunlight is AM1.5G. The sphere is far smaller than the wavelength, and a value for a range is a mean over photon energy.", "The lowest plasmon is taken as the first energy at which ε₁ rises through zero with an ε₂ under 2, or under 5 if that zero is sharp. The strongest peak of energy loss can lie far higher. Over 8 eV ε₁ often grazes zero, so the plasmon can be many eV wide, and another zero could have counted. Its energy hasn't been tested against measurement."], "structure": {"cell": {"a": 9.021, "b": 3.974, "c": 7.944, "beta": 116.14}, "sites": [["Ta", "4i", 0.2483, 0, 0.3727], ["Ta", "4i", 0.2519, 0, 0.8772], ["Rh", "2a", 0, 0, 0], ["Pt", "2c", 0, 0, 0.5], ["Pt", "4i", 0.5004, 0, 0.2502]], "relaxed_in": "r²SCAN", "starting_structure": "a guess, made by putting other elements into another crystal's structure, and relaxing or resizing it with learned potentials"}, "values": {"unscreened_plasma_energy_of_free_electrons_eV": 6.39, "least_unscreened_plasma_energy_over_polarisations_eV": 6.1, "polarisation_of_plasmon_and_onset": "none, as they are those of the mean ε", "lowest_plasmon_eV": 14.24, "interband_onset_eV": null, "reflectance_percent": {"450 nm": 55, "550 nm": 60, "633 nm": 60, "650 nm": 59}, "permittivity_at_633_nm": {"ε1": -0.29, "ε2": 34}, "interband_ε2": {"0.5 eV": 19, "0.75 eV": 15, "1 eV": 20, "1.25 eV": 26, "1.5 eV": 27, "2 eV": 33, "3 eV": 15, "5 eV": 11}, "plasmonic_quality_−ε1/ε2_at_633_nm": 0.01, "colour_CIELAB": {"L*": 82, "a*": -2, "b*": 4, "C*": 4}, "sunlight_absorbed_by_an_opaque_piece_percent": 37, "daylight_through_a_10_nm_film_percent": 15, "width_of_hyperbolic_range_eV": 0.0, "absorption_of_a_small_sphere_in_water_um2_per_um3": {"400 to 700 nm": 12, "700 to 1350 nm": 5.2}, "mean_interband_ε2_from_800_to_2500_nm": 21}, "ground_state": {"method": "r²SCAN", "program": "dft", "energy_above_hull_meV_per_atom": 0, "magnetic_order": "none"}, "notes_on_the_results": {"notes": ["The free electrons' plasma energy is 6.39 eV (6.6 along b, 6.4 at 10° from c and 6.1 nearly perpendicular to the bc plane). The mean ε₁ first rises through zero at 1.28 eV, but with an ε₂ of 28 that is too damped to count as a plasmon. The lowest zero that is sharp, or has little loss, is the plasmon at 14.24 eV.", "Up to 8 eV, the mean ε₂ of the transitions between bands has a local peak of 33 at 1.9 eV. It is already over 1 at 0.3 eV, the lowest energy that is looked at, so no onset is given. A clear window, in which it stays under 1 just above the plasmon, is looked for only where the plasmon lies under 5 eV.", "At 633 nm, by axis, ε is −0.72 + 43i along b, −0.45 + 43i at 3° from c and 0.30 + 15i nearly perpendicular to the bc plane. Depending on the polarisation, the reflectance runs from 48 to 65%, a contrast of 17 points.", "The absorption of a small sphere of it in water has no strong, clear peak between 0.5 and 5 eV, but rises to 40 μm² per μm³ by 5 eV. The sphere's plasmon needs ε₁ near −3.5 and a small ε₂.", "From 3.78 eV to 5.76 eV, ε₁ is negative for one polarisation and positive for another, and that is the widest of several such stretches. But to count as hyperbolic it has to be larger in size than ε₂ in both, and no such range is 0.05 eV wide. Within that stretch it comes nearest at 5.43 eV, where ε is −3.1 + 11i along c and 4.3 + 15i perpendicular to the bc plane."]}, "run_times": {"this_property": ["r²SCAN single point with independent-particle optics (8 atoms, 480 k-points, 240-point k-mesh for the optics, 143 bands, k·p interpolation between the k-points): 5.2 min on 4 vCPUs (AMD EPYC)."]}}